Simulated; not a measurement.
{"formula": "C30H20Co2N6O8", "space_group": "P-1", "property": "magnetic ground state among collinear orders", "method": {"name": "r²SCAN+rVV10", "program": "dft", "known_error": "On insulators without a U in our tests, it told rightly whether a magnet has a net moment or is an antiferromagnet in 124 of 135, missed measured ordered moments by 0.4 μB on average, and gave an order to 9 of 22 that really have none. Its competing phases and elements may have used any of our builds. Put on one zero, their energies agreed within 0.13 meV per atom in nine of ten, but about one magnetic run in fifty ended in another state."}, "notes": ["The moments are spins alone, and a site's is that within a sphere whose radius is about 0.4 of its atom's shortest bond.", "A label such as O4 counts that element's sites, in the structure's order.", "Without a U, the gap in r²SCAN+rVV10 of a compound with moments on an open d shell can be several times too narrow."], "caution": "Some of these results are doubtful; see the notes after them.", "values": {"magnetic_order": "antiferromagnetic", "kind_of_order_is_decided_in_this_method": true, "net_moment_μB_per_formula_unit": 0.0, "site_moments_μB": {"Co": [2.56, -2.56], "O4": [0.03, -0.03], "N1": [0.03, -0.03], "N3": [0.03, -0.03]}, "list_of_orders": [{"order": "spins opposed in all of the Co–Co pairs at 5.00 Å, all at 5.45 Å, none at 6.15 Å and all at 7.95 Å", "energy_meV_per_magnetic_atom": -9.4}, {"order": "spins opposed in all of the Co–Co pairs at 5.00 Å, all at 5.45 Å, none at 6.15 Å and none at 7.95 Å", "energy_meV_per_magnetic_atom": -9.4}, {"order": "the ground state's order (spins opposed in all of the Co–Co pairs at 5.00 Å, all at 5.45 Å, all at 6.15 Å and all at 7.95 Å)", "energy_meV_per_magnetic_atom": -9.3}, {"order": "spins opposed in all of the Co–Co pairs at 5.00 Å, all at 5.45 Å, all at 6.15 Å and none at 7.95 Å", "energy_meV_per_magnetic_atom": -9.3}, {"order": "parallel spins", "energy_meV_per_magnetic_atom": 0}]}, "structure": {"cell": {"a": 8.927, "b": 8.988, "c": 9.386, "alpha": 100.98, "beta": 109.62, "gamma": 107.91}, "sites": [["Co", "2i", 0.1703, 0.3242, 0.04], ["C", "2i", 0.0621, 0.0125, 0.0859], ["C", "2i", 0.102, 0.5733, 0.8846], ["C", "2i", 0.1757, 0.0257, 0.6856], ["C", "2i", 0.204, 0.9244, 0.5755], ["C", "2i", 0.2286, 0.7432, 0.9028], ["C", "2i", 0.2642, 0.3719, 0.522], ["C", "2i", 0.2937, 0.5015, 0.6491], ["C", "2i", 0.3177, 0.1256, 0.8314], ["C", "2i", 0.3692, 0.923, 0.6087], ["C", "2i", 0.3939, 0.3152, 0.5295], ["C", "2i", 0.4473, 0.603, 0.3386], ["C", "2i", 0.4545, 0.5734, 0.7811], ["C", "2i", 0.4816, 0.1194, 0.8647], ["C", "2i", 0.4887, 0.9803, 0.2464], ["C", "2i", 0.4937, 0.2975, 0.0702], ["O", "2i", 0.0516, 0.4438, 0.1462], ["O", "2i", 0.0516, 0.8849, 0.1255], ["O", "2i", 0.1611, 0.4644, 0.8944], ["O", "2i", 0.165, 0.1581, 0.172], ["N", "2i", 0.3304, 0.238, 0.961], ["N", "2i", 0.4099, 0.7723, 0.9817], ["N", "2i", 0.4164, 0.4761, 0.2171], ["H", "2i", 0.0492, 0.0278, 0.6621], ["H", "2i", 0.0982, 0.8449, 0.4603], ["H", "2i", 0.1417, 0.3151, 0.4165], ["H", "2i", 0.1926, 0.5446, 0.6451], ["H", "2i", 0.2001, 0.7587, 0.7852], ["H", "2i", 0.2062, 0.838, 0.9731], ["H", "2i", 0.3373, 0.6352, 0.3272], ["H", "2i", 0.3714, 0.213, 0.4317], ["H", "2i", 0.3617, 0.9814, 0.224], ["H", "2i", 0.3863, 0.8454, 0.5174]], "relaxed_in": "r²SCAN+rVV10", "starting_structure": "a measured one from the Crystallography Open Database"}, "ground_state": {"method": "r²SCAN+rVV10", "program": "dft", "energy_above_hull_meV_per_atom": 195}, "notes_on_the_results": {"notes": ["By their coarse meshes of k-points, the list's energies can be several meV off.", "Spins are opposed in all of the Co–Co pairs at 5.01 Å and in all at 5.45 Å. The spins form alternating (0 1 −1) layers, 3.1 to 4.0 Å apart.", "This is the lowest state found from 17 collinear starts. The list's distances and energies, per Co, are from rougher runs with fewer k-points, on the structure relaxed from parallel spins. With the two compared states relaxed and with the full k-points, this state lies 9.6 meV per Co below parallel spins. The order that is lowest in the list has no final run to set against this one, so the pattern of the opposed spins is in doubt. The list leaves out further states, from −6.2 up."]}}